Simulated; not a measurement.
{"formula": "CsNi(CN)2Br", "space_group": "I4/mmm", "property": "phonon spectrum", "method": {"name": "harmonic phonons by finite displacements in r²SCAN", "program": "The DFT code for the forces and phonopy 4.13 for the interpolation, with our own scripts for the force constants and sums", "known_error": "In our tests of r²SCAN on magnetic insulators, mostly with a U, the highest optical frequency at Γ, without any longitudinal shift, was typically 1% from the measured one and at worst 35% (17 crystals), and the entropy, which lacks the spins' part, up to 22% too low (4)."}, "notes": ["The force constants are from frozen waves at 6 distinct wavevectors, on a superlattice that is at least 14 Å across.", "Its magnetic state has less symmetry than its space group, as has any distortion that comes with it, which can split modes, and where it makes two kinds of one named point, the softer is listed.", "The LO–TO splitting is from Born charges and ε∞ found by perturbation theory with PBEsol+U, on the crystal as relaxed in PBEsol+U, with a U of 6.2 eV on Ni, so the longitudinal modes and the highest frequency are less sure than the rest.", "The sums over the modes are given whether or not the crystal survives to each temperature, and leave out anharmonicity, thermal expansion and the spins' part.", "An instability between the calculated wavevectors could be missed, as could a weak one to a uniform strain.", "The Debye temperature is that of a Debye spectrum with the same mean frequency, and can lie far from the usual one, which rests on the sound waves.", "The dispersion's lines are in the reciprocal axes of the conventional cell, and run from Γ up to the wave that doubles the primitive cell. A point with * is interpolated, which is least sure for the lowest branches, and can make a real mode imaginary. At ζ = 0 the longitudinal modes have their shift for that direction. The moments make some equivalent directions unlike. Each line is only one of those, and its indices don't say which.", "Wavevectors q are in the reciprocal axes of the conventional cell.", "The remaining notes are on the crystal's structure and ground state.", "r²SCAN can choose the wrong magnetic order, or give one to a crystal that really has none."], "caution": "Some of these results are doubtful; see the notes after them.", "structure": {"cell": {"a": 7.124, "c": 11.552}, "sites": [["Cs", "4d", 0, 0.5, 0.25], ["Ni", "2a", 0, 0, 0], ["Ni", "2b", 0, 0, 0.5], ["C", "8h", 0.1827, 0.1827, 0], ["N", "8h", 0.2981, 0.2981, 0], ["Br", "4e", 0, 0, 0.2734]], "relaxed_in": "r²SCAN", "starting_structure": "a calculated one from the Open Quantum Materials Database"}, "values": {"has_imaginary_modes": false, "highest_frequency_cm-1": 2218, "optical_frequencies_at_gamma_cm-1": [21, 22, 25, 25, 54, 54, 67, 79, 90, 90, 102, 102, 116, 158, 170, 170, 194, 233, 233, 258, 260, 260, 275, 361, 370, 371, 432, 458, 458, 466, 484, 501, 523, 568, 568, 2183, 2184, 2192, 2218], "frequencies_at_zone_boundary_cm-1": {"q = (0, 0, 1)": [16, 24, 24, 33, 33, 39, 53, 53, 57, 68, 72, 92, 92, 104, 104, 124, 148, 169, 169, 195, 232, 233, 260, 260, 274, 276, 361, 370, 370, 432, 458, 458, 466, 481, 501, 523, 568, 568, 2183, 2184, 2192, 2217], "q = (1/2, 1/2, 0)": [17, 26, 43, 56, 56, 62, 71, 73, 74, 77, 78, 81, 105, 105, 119, 136, 150, 169, 172, 193, 193, 207, 213, 248, 269, 269, 370, 370, 397, 436, 463, 473, 474, 480, 503, 515, 563, 563, 2184, 2184, 2201, 2212], "q = (1/2, 0, 1/2)": [22, 23, 27, 36, 48, 59, 63, 68, 87, 93, 93, 98, 100, 109, 144, 156, 161, 170, 170, 171, 190, 208, 221, 225, 264, 277, 373, 384, 384, 431, 450, 476, 480, 488, 491, 521, 559, 570, 2179, 2190, 2196, 2214]}, "dispersion_cm-1": {"(ζ, 0, 0)": {"ζ = 0": [0, 0, 0, 21, 22, 25, 25, 54, 60, 67, 79, 90, 90, 102, 111, 116, 158, 170, 170, 194, 233, 239, 258, 260, 261, 275, 361, 370, 371, 432, 458, 464, 466, 484, 501, 523, 568, 568, 2184, 2187, 2192, 2218], "ζ = 1/2*": [16, 27, 28, 36, 41, 58, 66, 67, 87, 93, 95, 98, 100, 116, 144, 149, 161, 169, 170, 171, 190, 208, 221, 226, 264, 277, 373, 384, 385, 431, 450, 475, 480, 488, 491, 522, 559, 570, 2180, 2190, 2196, 2214], "ζ = 1": [16, 24, 24, 33, 33, 39, 53, 53, 57, 68, 72, 92, 92, 104, 104, 124, 148, 169, 169, 195, 232, 233, 260, 260, 274, 276, 361, 370, 370, 432, 458, 458, 466, 481, 501, 523, 568, 568, 2183, 2184, 2192, 2217]}, "(ζ, ζ, 0)": {"ζ = 0": [0, 0, 0, 21, 22, 25, 25, 54, 60, 67, 79, 90, 90, 102, 111, 116, 158, 170, 170, 194, 233, 239, 258, 260, 261, 275, 361, 370, 371, 432, 458, 464, 466, 484, 501, 523, 568, 568, 2184, 2187, 2192, 2218], "ζ = 1/4*": [15, 23, 30, 36, 41, 48, 53, 64, 71, 85, 92, 100, 105, 107, 115, 143, 151, 171, 178, 183, 201, 215, 229, 241, 262, 273, 371, 379, 383, 433, 458, 464, 481, 490, 492, 520, 566, 566, 2183, 2184, 2198, 2215], "ζ = 1/2": [17, 26, 43, 56, 56, 62, 71, 73, 74, 77, 78, 81, 105, 105, 119, 136, 150, 169, 172, 193, 193, 207, 213, 248, 269, 269, 370, 370, 397, 436, 463, 473, 474, 480, 503, 515, 563, 563, 2184, 2184, 2201, 2212]}, "(0, 0, ζ)": {"ζ = 0": [0, 0, 0, 21, 25, 25, 42, 54, 54, 67, 89, 90, 90, 102, 102, 116, 170, 170, 171, 194, 233, 233, 260, 260, 274, 275, 361, 370, 371, 432, 458, 458, 466, 484, 501, 523, 568, 568, 2183, 2184, 2192, 2218], "ζ = 1/2*": [16, 16, 19, 30, 30, 31, 48, 53, 53, 68, 81, 92, 92, 103, 103, 114, 165, 170, 170, 195, 233, 233, 260, 260, 274, 276, 361, 370, 370, 432, 458, 458, 466, 482, 501, 523, 568, 568, 2183, 2183, 2192, 2217], "ζ = 1": [16, 24, 24, 33, 33, 39, 53, 53, 57, 68, 72, 92, 92, 104, 104, 124, 148, 169, 169, 195, 232, 233, 260, 260, 274, 276, 361, 370, 370, 432, 458, 458, 466, 481, 501, 523, 568, 568, 2183, 2184, 2192, 2217]}}, "density_of_states": {"bin_width_cm-1": 200, "percent_of_modes": [49, 20, 21, 0, 0, 0, 0, 0, 0, 0, 7, 3]}, "mean_frequency_cm-1": 420, "mean_frequency_by_element_cm-1": {"Cs": 46, "Ni": 225, "C": 714, "N": 574, "Br": 93}, "debye_temperature_of_the_mean_frequency_K": 805, "widest_gap_cm-1": 1609, "branch_groups": [{"branches": 26, "range_cm-1": [0, 278], "kinetic_energy_percent": {"N": 24, "Br": 23, "Cs": 23, "Ni": 19, "C": 11}}, {"branches": 3, "range_cm-1": [361, 397], "kinetic_energy_percent": {"C": 58, "N": 41}}, {"branches": 1, "range_cm-1": [431, 436], "kinetic_energy_percent": {"C": 75, "N": 24}}, {"branches": 5, "range_cm-1": [450, 503], "kinetic_energy_percent": {"C": 56, "N": 38}}, {"branches": 1, "range_cm-1": [515, 523], "kinetic_energy_percent": {"C": 85, "N": 15}}, {"branches": 2, "range_cm-1": [559, 570], "kinetic_energy_percent": {"C": 43, "Ni": 37, "N": 20}}, {"branches": 3, "range_cm-1": [2179, 2201], "kinetic_energy_percent": {"C": 55, "N": 45}}, {"branches": 1, "range_cm-1": [2212, 2218], "kinetic_energy_percent": {"C": 56, "N": 44}}], "zero_point_energy_meV_per_atom": 78.1, "vibrational_free_energy_meV_per_atom": {"50 K": 77, "100 K": 72, "200 K": 54, "298 K": 27, "600 K": -92, "1000 K": -303}, "vibrational_entropy_J_per_K_mol_atoms": {"50 K": 5.9, "100 K": 12.5, "200 K": 22.6, "298 K": 30.0, "600 K": 44.6, "1000 K": 56.2}, "isochoric_heat_capacity_J_per_K_mol_atoms": {"50 K": 7.3, "100 K": 12.0, "200 K": 17.2, "298 K": 19.6, "600 K": 22.0, "1000 K": 23.3}, "isochoric_specific_heat_at_298_K_J_per_g_K": 0.424, "mean_on_site_force_constant_N_per_m": {"Cs": 22, "Ni": 264, "C": 724, "N": 666, "Br": 47}, "rms_displacement_along_one_axis_at_298_K_Å": {"Cs": 0.241, "Ni": 0.115, "C": 0.125, "N": 0.141, "Br": 0.15}, "rms_displacement_along_one_axis_at_0_K_Å": {"Cs": 0.061, "Ni": 0.047, "C": 0.066, "N": 0.072, "Br": 0.053}, "rms_displacement_by_axis_at_298_K_Å": {"Cs": {"c": 0.35, "perpendicular to c": 0.161}, "Ni": {"c": 0.154, "perpendicular to c": 0.09}, "C": {"c": 0.157, "perpendicular to c": 0.106}, "N": {"c": 0.174, "perpendicular to c": 0.122}, "Br": {"c": 0.143, "perpendicular to c": 0.153}}}, "ground_state": {"method": "r²SCAN", "program": "dft", "energy_above_hull_meV_per_atom": 161, "magnetic_order": "antiferromagnetic"}, "notes_on_the_results": {"notes": ["Those differ slightly, which adds to the error of any difference between the runs, and can by itself fail a check.", "The optical frequencies at Γ are without the shift of the longitudinal modes, which takes none above the highest.", "The zone's boundary is listed only where a wave doubles the cell. The softest mode there has 100% of its kinetic energy on Cs, and moves the atoms mostly along c. Cs moves furthest.", "The forces are those of its calculated antiferromagnetic order at 0 K.", "The remaining notes are on the crystal's structure and ground state.", "Without a U, the gap in r²SCAN of a compound with moments on an open d shell can be several times too narrow."]}, "run_times": {"this_property": ["r²SCAN single point, 112 runs (spin-polarised): from 32 s (28 atoms, 64 k-points) to 2.4 min (56 atoms, 32 k-points) on 16 vCPUs (AMD EPYC), summing to 2.6 h.", "PBEsol+U single point, 2 runs (28 atoms, 25 k-points, spin-polarised): 28 to 31 s each on 4 vCPUs (AMD EPYC).", "PBEsol+U single point (28 atoms, 64 k-points, spin-polarised): 28 s on 16 vCPUs (AMD EPYC).", "PBEsol+U search for the lowest filling of the orbitals (28 atoms, 4 k-points, spin-polarised, light settings): 40 s on 4 vCPUs (AMD EPYC).", "PBEsol+U single point, 2 runs (28 atoms, 25 k-points, spin-polarised): 92 to 98 s each on 4 vCPUs (AMD EPYC).", "PBEsol+U single point, 2 runs (28 atoms, 25 k-points, spin-polarised): 2.5 to 3.5 min each on 16 vCPUs (AMD EPYC).", "PBEsol+U relaxation (28 atoms, 25 k-points, spin-polarised, 5 steps): 23 s on 16 vCPUs (AMD EPYC).", "PBEsol+U single point with band energies, 3 runs (28 atoms, 64 k-points, spin-polarised): from 25 s (bands at 22 k-points) to 46 s (bands at 56 k-points) on 16 vCPUs (AMD EPYC), summing to 1.8 min.", "PBEsol+U DFPT permittivity and Born charges with their ground state (28 atoms, 30 k-points, further k-points of its own for the field's response, spin-polarised): 2.5 min on 16 vCPUs (AMD EPYC).", "phonopy, phonon spectrum and thermal properties from given force constants (14 atoms): 4 s on 4 vCPUs (AMD EPYC).", "phonopy, phonon density of states from given force constants (14 atoms): 3 s on 4 vCPUs (AMD EPYC).", "phonopy, phonon dispersion from given force constants (14 atoms): 2 s on 4 vCPUs (AMD EPYC).", "Together these used 45 vCPU-hours."]}}